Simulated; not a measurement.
{"formula": "SiC", "crystal": "3C-SiC", "space_group": "F-43m", "property": "how much a point defect lowers the lattice thermal conductivity", "of": {"defect": "Ta on C's site", "site": "4c (0.25, 0.25, 0.25)", "charge": 1, "unpaired_electrons": 0, "guest's_distance_from_that_site_in_r²SCAN_Å": 0.96, "masses_amu": {"Ta": 180.9, "C": 12.0}, "1e20_per_cm3_as_percent_of_the_atoms": 0.1}, "series": ["Defects on C's site in 3C-SiC, at a charge of +1, as scatterers of heat", "Ta on C's site in 3C-SiC, at each charge, as a scatterer of heat", "Ta on C's site in different crystals, at a charge of +1, as a scatterer of heat"], "method": {"programs": "VASP 6.6.1 for the forces, phono3py 4.13 for three-phonon scattering and the Boltzmann equation, FourPhonon 1.3 for four-phonon scattering, and our own scripts for the sum over the three lowest branches, isotope scattering (by Tamura's formula), relaxations, force constants and T-matrix", "steps": ["The defect's spin and starting structure were taken from a separate search of ours in VASP, among several structures. By that search's energies in r²SCAN, set against HSE06's band edges, this is its stable charge for Fermi levels from 0.91 to 2.19 eV above the valence-band top, in a gap of 2.23 eV.", "It was relaxed in r²SCAN in supercells of 64 and 216 sites, and from r²SCAN's structure in HSE06 and in PBEsol in 64, each at that method's own lattice constants, in a uniform background charge. Since one k-point can distort a defect in the small supercell, r²SCAN relaxed it there with 4 symmetric ones, and the force that one alone then leaves was taken out of the other two methods' relaxations. Its distances and stretching constants are given for the large supercell in r²SCAN, and for the small one in the other two.", "In each of those, force constants were calculated for the guest and its first neighbours, and for any far-moved or spin-bearing atoms and their neighbours, by moves of ±0.02 Å, with symmetry used for equivalent atoms. In r²SCAN's small supercell that was done for the nearest 20 atoms, out to about the second neighbours, and every method takes the outer ones' part from there. HSE06 and PBEsol take the change from the small supercell to the large one from r²SCAN. Further out, to about 8 Å, the change in the force constants comes from the defect's strain and the pure crystal's third-order constants.", "Each phonon's rate of scattering is the T-matrix's, which holds to all orders for one defect in an endless crystal (after Mingo and others, 2010). It's averaged over the defect's orientations, multiplied by the concentration, and added to the phonon's other rates. A rate that is given for a frequency is a weighted mean over the phonons within about 12% of it, each scaled to it as the fourth power (or within about 20% and as the square, for the pure crystal's). So near a sharp resonance it can be far from the rate at that very frequency. Mass and bonds interfere, so their separate parts don't add up to the whole. A resonance here is a frequency at which one scattering channel's phase shift rises through an odd multiple of π/2, where that channel scatters as strongly as it can. It may be sharp or very broad, and is counted only if the shift goes on by at least 0.1π before it falls back. The shifts are found with the crystal's spectrum smoothed over about 0.2% of its highest frequency, so a resonance that needs a sharper feature of that spectrum, such as a flat band's edge, isn't counted. In 200 tests on coarser grids of frequencies and wavevectors, 96% gave the same result within 3%. In the others the lowest resonance moved by up to 60%, or was found on only one grid.", "The pure crystal was relaxed in each method, at 0 K and with no thermal expansion. HSE06's was relaxed in r²SCAN with the hybrid's change in the forces and stress added, as found in a supercell of 64 atoms.", "Its harmonic force constants come from moving each atom by ±0.02 Å, in r²SCAN in a supercell of 216 atoms. HSE06's and PBEsol's are those, plus the method's own difference from r²SCAN in 64 atoms. Each supercell has one k-point, away from Γ, and a cutoff of 420 eV. The dipoles' long-range part has VASP's Born charges in PBEsol, and the electronic permittivity in r²SCAN from our DFT code. It's multiplied by 1.02 in HSE06 and 0.92 in PBEsol, as fitted to their distant force constants.", "Its third- and fourth-order constants were fitted to the forces in small, randomly shaken supercells, in r²SCAN and in PBEsol. HSE06 has no fit of its own. It takes r²SCAN's, with the third order multiplied by 1.02, the ratio of the two methods' cubic forces in one shaken supercell.", "The conductivity is the lattice's alone, with three-phonon, four-phonon and natural isotope scattering, and is a mean over directions unless one is named. Relaxation times were summed over a mesh of 29,791 wavevectors, except in the three lowest branches, which our own script summed over 6,000 distinct ones that crowd towards Γ. There the three- and four-phonon rates are interpolated, with the three-phonon ones near Γ calculated on meshes two and four times as fine. For longer waves than were calculated, both are taken to fall as the square of the frequency. What the full solution of the Boltzmann equation adds to the relaxation times' result was taken from a mesh of 9,261 wavevectors, and the tunnelling between branches was added."], "known_error": "This method missed our pass mark against measurements at 300 K. For 11 impurities that give few free carriers, r²SCAN's added thermal resistivity is typically off by a factor of 1.6, either way, where the mark was 1.5. The worst three are off by 2.5 to 3, and the conductivity itself typically by 22%. Of 21 pairs of their samples that differ clearly, 15 are in the right order. A twelfth impurity gave no result. It's much worse for dopants that give free carriers. For five in Si, 3C-SiC and GaN, the measured added resistivity is typically four times r²SCAN's, and can be far more, probably because the carriers' own scattering is left out. So these values aren't those of a crystal with that many free carriers. The change in the force constants is cut off beyond the nearest atoms, in every method alike. Against r²SCAN's own forces for a frozen sound wave, on ten dopants, that put the bonds' part of the scattering off by about 10% in the middle of the acoustic band, and by a typical factor of 1.5 (2.7 at worst) at the lowest frequencies tested, either way. Against published calculations of 12 defects, r²SCAN's added resistivity is within 40% for nine. For three shallow dopants it's about two to four times smaller than theirs, which we haven't explained."}, "results": {"r²SCAN": {"mean_conductivity_at_300_K_without_free_carriers_W_per_m_K": {"pure": 477, "1e17 per cm³": 470, "1e18 per cm³": 432, "1e19 per cm³": 301, "1e20 per cm³": 110, "1e21 per cm³": 25.0}, "defects_per_cm3_that_lower_it_by": {"a tenth": 1.1e+18, "half": 2e+19}, "with_1e20_defects_per_cm3": {"fall_at_300_K_percent": 77, "added_thermal_resistivity_at_300_K_m_K_per_kW": 7.0, "conductivity_at_300_K_with_part_of_the_scattering_W_per_m_K": {"the change of mass alone": 149, "the change of the bonds alone": 210}, "other_conductivities_W_per_m_K": {"at 200 K": {"pure": 921, "with_defects": 132}, "at 400 K": {"pure": 317, "with_defects": 96.5}, "at 600 K": {"pure": 190, "with_defects": 77.7}, "with boundaries that limit free paths to 20 nm, at 300 K": {"pure": 37.9, "with_defects": 25.3}, "with boundaries that limit free paths to 100 nm, at 300 K": {"pure": 115, "with_defects": 46.8}, "with boundaries that limit free paths to 1000 nm, at 300 K": {"pure": 282, "with_defects": 65.6}}, "below_which_half_of_the_heat_is_carried_by_relaxation_times_at_300_K": {"frequency_THz": {"pure": 5.7}, "free_path_nm": {"pure": 470}}, "mean_scattering_rates_of_phonons_at_300_K_per_ns": {"2 THz": {"by_the_defects": 5.2, "by_their_mass_alone": 3.8, "by_their_bonds_alone": 0.32, "in_the_pure_crystal": 1.9}, "3 THz": {"by_the_defects": 130, "by_their_mass_alone": 47, "by_their_bonds_alone": 1.9, "in_the_pure_crystal": 9.2}, "4 THz": {"by_the_defects": 660, "by_their_mass_alone": 680, "by_their_bonds_alone": 7.6, "in_the_pure_crystal": 8.1}, "6 THz": {"by_the_defects": 100, "by_their_mass_alone": 140, "by_their_bonds_alone": 130, "in_the_pure_crystal": 25}, "8 THz": {"by_the_defects": 220, "by_their_mass_alone": 67, "by_their_bonds_alone": 210, "in_the_pure_crystal": 28}, "12 THz": {"by_the_defects": 160, "by_their_mass_alone": 78, "by_their_bonds_alone": 140, "in_the_pure_crystal": 100}}}, "lowest_resonance": {"frequency_THz": 3.6}, "the_guest's_neighbours": [{"to": "3 Si", "distance_Å": 2.3, "stretching_constant_eV_per_Å2": 19.1}, {"to": "3 C", "distance_Å": 2.38, "stretching_constant_eV_per_Å2": 5.0}, {"to": "1 Si", "distance_Å": 2.68, "stretching_constant_eV_per_Å2": 5.3}], "C's_neighbours_in_the_pure_crystal": [{"to": "4 Si", "distance_Å": 1.89, "stretching_constant_eV_per_Å2": 10.0}], "principal_stiffnesses_against_moving_that_atom_alone_eV_per_Å2": {"Ta": [16.1, 37.3, 37.3], "C in the pure crystal": [25.4, 25.4, 25.4]}}, "HSE06": {"mean_conductivity_at_300_K_without_free_carriers_W_per_m_K": {"pure": 517, "1e17 per cm³": 509, "1e18 per cm³": 465, "1e19 per cm³": 317, "1e20 per cm³": 112, "1e21 per cm³": 25.7}, "defects_per_cm3_that_lower_it_by": {"a tenth": 1e+18, "half": 1.8e+19}, "with_1e20_defects_per_cm3": {"fall_at_300_K_percent": 78, "added_thermal_resistivity_at_300_K_m_K_per_kW": 7.0, "conductivity_at_300_K_with_part_of_the_scattering_W_per_m_K": {"the change of mass alone": 154, "the change of the bonds alone": 216}, "other_conductivities_W_per_m_K": {"at 200 K": {"pure": 986, "with_defects": 134}, "at 400 K": {"pure": 344, "with_defects": 99.0}, "at 600 K": {"pure": 207, "with_defects": 80.4}, "with boundaries that limit free paths to 20 nm, at 300 K": {"pure": 39.1, "with_defects": 25.9}, "with boundaries that limit free paths to 100 nm, at 300 K": {"pure": 121, "with_defects": 47.8}, "with boundaries that limit free paths to 1000 nm, at 300 K": {"pure": 305, "with_defects": 66.9}}, "below_which_half_of_the_heat_is_carried_by_relaxation_times_at_300_K": {"frequency_THz": {"pure": 5.8}, "free_path_nm": {"pure": 510}}, "mean_scattering_rates_of_phonons_at_300_K_per_ns": {"2 THz": {"by_the_defects": 5.2, "by_their_mass_alone": 3.8, "by_their_bonds_alone": 0.33, "in_the_pure_crystal": 1.9}, "3 THz": {"by_the_defects": 120, "by_their_mass_alone": 47, "by_their_bonds_alone": 2.0, "in_the_pure_crystal": 8.5}, "4 THz": {"by_the_defects": 710, "by_their_mass_alone": 660, "by_their_bonds_alone": 8.0, "in_the_pure_crystal": 7.4}, "6 THz": {"by_the_defects": 110, "by_their_mass_alone": 150, "by_their_bonds_alone": 130, "in_the_pure_crystal": 22}, "8 THz": {"by_the_defects": 230, "by_their_mass_alone": 68, "by_their_bonds_alone": 220, "in_the_pure_crystal": 28}, "12 THz": {"by_the_defects": 160, "by_their_mass_alone": 78, "by_their_bonds_alone": 140, "in_the_pure_crystal": 91}}}, "lowest_resonance": {"frequency_THz": 3.7}, "the_guest's_neighbours": [{"to": "3 Si", "distance_Å": 2.29, "stretching_constant_eV_per_Å2": 19.7}, {"to": "3 C", "distance_Å": 2.36, "stretching_constant_eV_per_Å2": 5.5}, {"to": "1 Si", "distance_Å": 2.68, "stretching_constant_eV_per_Å2": 5.3}], "C's_neighbours_in_the_pure_crystal": [{"to": "4 Si", "distance_Å": 1.88, "stretching_constant_eV_per_Å2": 10.5}], "principal_stiffnesses_against_moving_that_atom_alone_eV_per_Å2": {"Ta": [16.3, 37.9, 37.9], "C in the pure crystal": [26.1, 26.1, 26.1]}}, "PBEsol": {"mean_conductivity_at_300_K_without_free_carriers_W_per_m_K": {"pure": 463, "1e17 per cm³": 456, "1e18 per cm³": 420, "1e19 per cm³": 290, "1e20 per cm³": 104, "1e21 per cm³": 23.9}, "defects_per_cm3_that_lower_it_by": {"a tenth": 1.1e+18, "half": 2e+19}, "with_1e20_defects_per_cm3": {"fall_at_300_K_percent": 78, "added_thermal_resistivity_at_300_K_m_K_per_kW": 7.5, "conductivity_at_300_K_with_part_of_the_scattering_W_per_m_K": {"the change of mass alone": 142, "the change of the bonds alone": 189}, "other_conductivities_W_per_m_K": {"at 200 K": {"pure": 892, "with_defects": 125}, "at 400 K": {"pure": 306, "with_defects": 90.6}, "at 600 K": {"pure": 182, "with_defects": 72.9}, "with boundaries that limit free paths to 20 nm, at 300 K": {"pure": 37.5, "with_defects": 24.9}, "with boundaries that limit free paths to 100 nm, at 300 K": {"pure": 113, "with_defects": 45.8}, "with boundaries that limit free paths to 1000 nm, at 300 K": {"pure": 279, "with_defects": 63.7}}, "below_which_half_of_the_heat_is_carried_by_relaxation_times_at_300_K": {"frequency_THz": {"pure": 5.5}, "free_path_nm": {"pure": 510}}, "mean_scattering_rates_of_phonons_at_300_K_per_ns": {"2 THz": {"by_the_defects": 7.1, "by_their_mass_alone": 4.6, "by_their_bonds_alone": 0.4, "in_the_pure_crystal": 2.6}, "3 THz": {"by_the_defects": 350, "by_their_mass_alone": 67, "by_their_bonds_alone": 2.6, "in_the_pure_crystal": 8.7}, "4 THz": {"by_the_defects": 290, "by_their_mass_alone": 770, "by_their_bonds_alone": 12, "in_the_pure_crystal": 7.2}, "6 THz": {"by_the_defects": 120, "by_their_mass_alone": 120, "by_their_bonds_alone": 230, "in_the_pure_crystal": 25}, "8 THz": {"by_the_defects": 210, "by_their_mass_alone": 66, "by_their_bonds_alone": 190, "in_the_pure_crystal": 32}, "12 THz": {"by_the_defects": 180, "by_their_mass_alone": 94, "by_their_bonds_alone": 140, "in_the_pure_crystal": 100}}}, "lowest_resonance": {"frequency_THz": 3.4}, "the_guest's_neighbours": [{"to": "3 Si", "distance_Å": 2.31, "stretching_constant_eV_per_Å2": 17.6}, {"to": "3 C", "distance_Å": 2.34, "stretching_constant_eV_per_Å2": 5.5}, {"to": "1 Si", "distance_Å": 2.7, "stretching_constant_eV_per_Å2": 4.4}], "C's_neighbours_in_the_pure_crystal": [{"to": "4 Si", "distance_Å": 1.89, "stretching_constant_eV_per_Å2": 10.1}], "principal_stiffnesses_against_moving_that_atom_alone_eV_per_Å2": {"Ta": [13.7, 35.0, 35.0], "C in the pure crystal": [24.3, 24.3, 24.3]}}}, "agreement": "At 300 K, 1e20 of these defects per cm³ lower the mean conductivity by 77% in r²SCAN, 78% in HSE06 and 78% in PBEsol. So the methods agree closely on the added resistivity, whose largest value is 1.07 times the smallest. Beside that of the C that it replaces, the guest's mean stiffness is 19% higher in r²SCAN, 17% higher in HSE06 and 15% higher in PBEsol. In every method the change of mass alone scatters more than that of the bonds. The lowest resonance is at 3.6 THz in r²SCAN, 3.7 THz in HSE06 and 3.4 THz in PBEsol.", "structure": {"host": {"cell_in_Å": {"r²SCAN": {"a": 4.354}, "HSE06": {"a": 4.344}, "PBEsol": {"a": 4.358}}, "sites_in_r²SCAN": [["Si", "4a", 0.0, 0.0, 0.0], ["C", "4c", 0.25, 0.25, 0.25]], "starting_structure": "a measured one from the Crystallography Open Database"}, "the_guest's_place_in_r²SCAN_as_fractions_of_the_cell": [0.376, 0.122, 0.123], "nearby_atoms_in_r²SCAN_in_Å_from_the_guest_with_x_along_a_and_y_in_the_plane_of_a_and_b": [["Ta", 0.0, 0.0, 0.0], ["Si", -2.05, -0.72, -0.73], ["Si", 0.72, 2.05, -0.72], ["Si", 0.73, -0.72, 2.05], ["C", 1.64, -1.63, 0.57], ["C", -0.57, -1.63, -1.64], ["C", 1.63, 0.58, -1.63], ["Si", -1.54, 1.55, 1.54], ["Si", 0.53, -2.76, -0.53], ["Si", 2.76, -0.52, -0.53], ["Si", 0.53, -0.52, -2.76], ["C", -2.84, -1.72, 0.58], ["C", -2.83, 0.59, -1.73], ["C", 1.73, 0.59, 2.83], ["C", -0.58, -1.72, 2.84]]}, "notes": {"on all the methods": ["These values are for this defect alone, spread at random, with no clusters or precipitates. The higher concentrations may be far more than the crystal can dissolve.", "A charged defect comes with free carriers or with other defects that balance its charge, and their own scattering is left out, as is any heat that carriers conduct. For a shallow dopant, the free carriers can scatter more than the dopant does.", "The charge's pull on the ions is included only within the supercell. In 16 tests in r²SCAN, carrying it on to 11 Å by Coulomb's law typically raised the added resistivity by about 10% (from −4 to +21%), so it's probably a little low here, unless other charges screen that pull. The rates at the lowest frequencies typically rose by half, and at most nearly threefold, while some others fell. In 56 more tests it moved the lowest resonance by over 10% in about a tenth, and at most by a factor of two.", "In r²SCAN the guest has moved 1.0 Å off the site of the C that it replaces, so it isn't a plain substitution.", "Spin–orbit coupling is left out.", "In r²SCAN, the added resistivity at 1e20 per cm³ changes by 9.2% without the finest mesh of wavevectors, by relaxation times, and by 0.5% if the second neighbours' own force constants come from the strain alone.", "In the small supercell, one k-point leaves a force of up to 0.24 eV/Å in r²SCAN on the structure that was relaxed with several. So the defect feels its periodic images strongly there, and the other methods' differences from r²SCAN are less sure.", "The pure crystal's own force constants and scattering rates were calculated once beforehand, in 93 core-hours, which the runs below leave out.", "VASP prints its BRMIX warning once in a charged cell's first, rough run, since that starts from neutral atoms' density. That one is harmless."]}, "run_times": ["r²SCAN relaxation in VASP, 2 runs (64 to 216 atoms): 297 to 570 s each on 32 vCPUs (AMD EPYC).", "r²SCAN relaxation in VASP (64 atoms): 42 s on 16 vCPUs (AMD EPYC).", "r²SCAN force constants in VASP (64 atoms): 698 s on 16 vCPUs (AMD EPYC).", "the change in the force constants, and the supercell's stability, 4 runs: 1 to 2 s each on 4 vCPUs (AMD EPYC, Intel Xeon).", "r²SCAN force constants in VASP, 5 runs (216 atoms): 862 to 1,784 s each on 32 vCPUs (AMD EPYC).", "the T-matrix, and the Boltzmann equation in phono3py, 3 runs: 443 to 516 s each on 16 vCPUs (AMD EPYC).", "the scattering's phase shifts, for any resonances, 3 runs: 84 to 94 s each on 16 vCPUs (AMD EPYC).", "HSE06 relaxation in VASP (64 atoms): 153 s on 16 vCPUs (Intel Xeon).", "HSE06 force constants in VASP (64 atoms): 1,052 s on 16 vCPUs (AMD EPYC).", "PBEsol relaxation in VASP (64 atoms): 67 s on 16 vCPUs (AMD EPYC).", "PBEsol force constants in VASP (64 atoms): 251 s on 16 vCPUs (Intel Xeon)."]}